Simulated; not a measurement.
{"formula": "Cu2CdSiTe2Se2", "space_group": "Fmm2", "property": "point defect", "of": {"defect": "Ni on Cu's site"}, "method": {"name": "r²SCAN+rVV10 supercell at one k-point, searched from several starting structures in PBEsol, corrected for its size, and set against HSE06's band edges", "program": "VASP 6.6.1, with our DFT code for the band edges and the permittivity, and pydefect 0.10.1 for the correction", "known_error": "Twenty-nine levels of Ti to Cu, nearly all in tetrahedral semiconductors, were 0.2 eV from measured ones on average, but both in gaps of over 3.5 eV were 0.8 too high; formation energies were 0.5 eV off for Schottky and Frenkel pairs, nearly all in halides, and a like calculation of neutral oxygen vacancies was 0.8 eV off."}, "notes": ["Charges from +3 to −1 were calculated, in a supercell of 48 atoms whose images lie 11.0 Å apart. There, at one mean-value k-point, away from Γ, VASP relaxed 21 defect structures with PBEsol, and then, with r²SCAN+rVV10, the best at each charge that the defect held. A relaxation stops, often at its first step in the second functional, once it is predicted to gain under 4 meV more in the first or 8 meV in the second, and that gain is counted. One that runs out of steps may have up to 50 meV left. The size correction (after Kumagai and Oba) uses a static permittivity of 11.5 to 12.5 by axis.", "Where Ni has a partly filled d or f shell, its levels are less sure, since r²SCAN misplaces such a shell.", "Only the nearest neighbours are listed, so longer bonds may be left out.", "The remaining notes are on the crystal's structure and ground state.", "r²SCAN+rVV10 puts Cu's and Ag's filled d levels too high, so such a compound's gap is typically 0.6 to 1.1 eV too narrow, and can close."], "caution": "Some of these results are doubtful; see the notes after them.", "structure": {"cell": {"a": 8.347, "b": 8.419, "c": 11.27}, "sites": [["Cu", "8b", 0.25, 0.25, 0], ["Cd", "4a", 0, 0, 0.2271], ["Si", "4a", 0, 0, 0.7296], ["Te", "8c", 0, 0.2308, 0.8715], ["Se", "8d", 0.2215, 0, 0.6047]], "relaxed_in": "r²SCAN+rVV10", "starting_structure": "a calculated one from the Open Quantum Materials Database"}, "values": {"host_band_gap_eV": 1.18, "stable_charges": [1, 0], "transition_levels": [{"charges": "+1/0", "above_valence_band_eV": 0.49, "below_conduction_band_eV": 0.69}], "formation_energy_with_fermi_level_at_valence_band_top_eV": {"+1": 0.63, "0": 1.12, "-1": 2.35}, "formation_energy_with_fermi_level_in_mid_gap_eV": 1.12, "growth_for_these_energies": {"favours_the_defect": "most", "chemical_potentials_from_elements_at_0_K_eV": {"Ni": -0.67, "Cu": -0.03}, "in_equilibrium_with": ["the phases into which the crystal would decompose, in its place", "solid CdTe from the Materials Project", "solid Cu₄Si from our own calculations", "solid Cu₇Te₄ from OQMD", "solid SiSe₂ (structure by analogy)", "solid Cd₄SiSe₆ from the Materials Project", "solid NiSi from the Materials Project"]}, "unpaired_electrons": {"+1": 2, "0": 1}, "capture_of_a_carrier": {"charge_before": 1, "captures": "electron", "zero_phonon_line_eV": 0.69, "relaxation_energy_eV": 0.11, "mean_phonon_energy_meV": null, "huang_rhys_factor": null, "classical_barrier_to_nonradiative_capture_eV": null, "emission_peak_if_radiative_eV": 0.58, "emission_width_at_300_K_eV": 0.17}}, "ground_state": {"method": "r²SCAN+rVV10", "program": "our DFT code", "energy_above_hull_meV_per_atom": 32, "magnetic_order": "none"}, "notes_on_the_results": {"notes": ["Aligned by the mean electrostatic potential, HSE06's valence-band top lies 0.47 eV below r²SCAN+rVV10's, and its conduction-band bottom 0.14 eV above r²SCAN+rVV10's, whose gap is 0.57 eV with the supercell's settings. These values leave out spin–orbit coupling, which narrows the ground state's gap by 0.09 eV. Unless it is said below, a deep level stays put while those edges move, so its depth changes by that edge's shift.", "No negative state was found to be stable in the gap (though the crossing (0/−1) lies only 0.05 eV inside the conduction band).", "At a charge of +1, with two unpaired electrons and 67% of the atoms' spin on one Ni, it has 2 Se at 2.39 Å and 2 Te at 2.56 Å, where Cu had 2 Se at 2.42 Å and 2 Te at 2.55 Å. At a charge of 0, with one unpaired electron and 82% of the atoms' spin on one Ni, it has 2 Se at 2.36 to 2.39 Å and 2 Te at 2.51 to 2.53 Å, where Cu had 2 Se at 2.42 Å and 2 Te at 2.55 Å.", "These energies put the crystal 32 meV per atom above its competing phases of other formulas, so it is taken as level with them, which narrows the chemical potentials' range or fixes them.", "At a charge of +1 the defect can capture an electron from the conduction-band bottom, which frees 0.69 eV. The atoms then move, by 1.9 amu^½ Å in mass-weighted distance, and give 0.11 eV to phonons, so the emission peaks at 0.58 eV. Of that relaxation, 0.03 eV is the correction for the cell's size, mostly for the ions' polarisation beyond it. The motion and its forces are only those within the cell. They relax too little within the cell for the phonons' energy to be told from noise, but by a classical estimate the band is 0.17 eV wide at half its height at 300 K. As it came, that energy is 28 meV, for a Huang–Rhys factor of 3.8, which is only for information. The two states' parabolas cross 0.80 eV up, which is the classical barrier to capture without light. Any error in HSE06's gap passes into these energies. This isn't the light of a transition within Ni's own d or f shells, which wasn't calculated. With so little relaxation the barrier can't be told from noise either. In our tests in GaN, this method's emission peaks were 0.15 to 0.9 eV too low.", "With the Fermi level at the valence-band top, the formation energy is 3.07 eV at a charge of +3. By these runs that charge is never stable, and in a larger cell the defect may not keep it."]}, "run_times": {"this_property": ["Our DFT code, r²SCAN single point, 2 runs (8 atoms): 12 s (4×4×4 k-mesh) and 23 s (200 k-points) on 4 vCPUs (AMD EPYC).", "Our DFT code, r²SCAN single point with band energies, 4 runs (8 atoms): from 16 s (5×5×5 k-mesh, bands at 4 k-points) to 46 s (128 k-points, bands at 110 k-points) on 4 vCPUs (AMD EPYC), summing to 99 s.", "Our DFT code, HSE06 single point with band energies (8 atoms, 75 k-points, bands at 1 k-point): 63 s on 16 vCPUs (AMD EPYC).", "Our DFT code, r²SCAN DFPT Γ-point phonons, permittivity and Born charges with their ground state (8 atoms, 200 k-points, further k-points of its own for the field's response): 97 s on 16 vCPUs (AMD EPYC).", "pydefect, finite-size charge corrections, 23 runs: 1 to 3 s each on 4 vCPUs (AMD EPYC), summing to 47 s.", "Its runs, timed or not, include those on the perfect crystal, and any on an element, but not those behind its hull of competing phases."]}}